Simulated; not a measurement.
{"formula": "V4Mn3Rh", "space_group": "P4/mmm", "property": "relaxed structure and formation energy", "method": {"name": "r²SCAN", "program": "dft", "known_error": "On magnetic metals in our tests, it missed measured formation enthalpies by 0.08 eV per atom and volumes by 2% on average. Its competing phases and elements may have used any of our builds. Put on one zero, their energies agreed within 0.13 meV per atom in nine of ten, but about one magnetic run in fifty ended in another state."}, "notes": ["A learned potential took the relaxation's first steps, and DFT finished it. No distortion of lower symmetry was looked for, except any that an order of spins or orbitals brings, so the crystal may be unstable against one.", "The hull is built from a list of measured and predicted phases of these elements, in the same method. Most of those were relaxed by a learned potential and then loosely by DFT, which in a few left the potential's cell as it was.", "In our tests the cohesive energies of 22 transition metals missed by 0.4 eV per atom on average, and a compound carries its elements' errors in proportion.", "The states at the Fermi level are averaged over about 0.1 eV.", "A label such as Mn1 counts that element's sites, in the structure's order.", "The formation energy is relative to bcc V, antiferromagnetic δ-Mn (lower in r²SCAN than its usual form) and fcc Rh.", "Our list of phases has no other structure of this formula, so none was compared.", "r²SCAN can give a metal moments that are too large, or that the real one lacks, and can choose the wrong order.", "r²SCAN's large moments on V made several metals' volumes over 5% too large in our tests."], "structure": {"cell": {"a": 4.238, "c": 6.044}, "sites": [["V", "4i", 0, 0.5, 0.2465], ["Mn", "1a", 0, 0, 0], ["Mn", "1b", 0, 0, 0.5], ["Mn", "1c", 0.5, 0.5, 0], ["Rh", "1d", 0.5, 0.5, 0.5]], "relaxed_in": "r²SCAN", "before_relaxation": {"source": "a calculated one from the Alexandria database", "space_group": "P4/mmm", "cell": {"a": 4.107, "c": 5.877}, "sites": [["V", "4i", 0, 0.5, 0.2372], ["Mn", "1a", 0, 0, 0], ["Mn", "1b", 0, 0, 0.5], ["Mn", "1c", 0.5, 0.5, 0], ["Rh", "1d", 0.5, 0.5, 0.5]]}}, "values": {"formation_energy_eV_per_atom": -0.234, "energy_above_hull_meV_per_atom": 57, "cohesive_energy_eV_per_atom": 4.46, "band_gap_eV": 0.0, "states_at_fermi_level_per_eV_per_atom": 0.85, "unenhanced_sommerfeld_coefficient_mJ_per_K2_per_mol_of_atoms": 2.0, "density_g_per_cm3": 7.21, "volume_Å3_per_atom": 13.57, "magnetic_order": "ferrimagnetic", "kind_of_order_is_decided_in_this_method": true, "net_moment_μB_per_formula_unit": 0.3, "dimensions_of_bonding": 3, "is_polar": false, "nearest_neighbours_Å": {"V–Mn": 2.59, "V–Rh": 2.61}, "neighbours": {"V": "6 Mn (4 at 2.59 and 2 at 2.61 Å), 2 Rh at 2.61 Å and 6 V (1 at 2.98, 4 at 3.00 and 1 at 3.07 Å)", "Mn1": "8 V at 2.59 Å and 6 Mn (4 at 3.00 and 2 at 3.02 Å)", "Mn2": "8 V at 2.61 Å, 4 Rh at 3.00 Å and 2 Mn at 3.02 Å", "Mn3": "8 V at 2.59 Å, 4 Mn at 3.00 Å and 2 Rh at 3.02 Å", "Rh": "8 V at 2.61 Å and 6 Mn (4 at 3.00 and 2 at 3.02 Å)"}, "lowest_mixture_of_other_formulas": [{"formula": "VMn", "space_group": "Pm-3m", "share_of_atoms": 0.55, "formation_energy_eV_per_atom": -0.224, "structure_is_from": "the Materials Project"}, {"formula": "V3Rh", "space_group": "Pm-3n", "share_of_atoms": 0.3, "formation_energy_eV_per_atom": -0.365, "structure_is_from": "the Materials Project"}, {"formula": "Mn2Rh", "space_group": "Cmcm", "share_of_atoms": 0.15, "formation_energy_eV_per_atom": -0.39, "structure_is_from": "Alexandria"}], "energy_above_that_mixture_meV_per_atom": 57}, "run_times": {"relaxation_and_ground_state": ["The learned potential PET-OMat, first guess at the structure, which DFT may not use (8 atoms): 10 s on 4 vCPUs (AMD EPYC).", "r²SCAN single point (8 atoms, 96 k-points, spin-polarised): 15 s on 4 vCPUs (AMD EPYC).", "r²SCAN single point, 2 runs (16 atoms, 200 k-points, spin-polarised, light settings): 9.0 to 11 min each on 16 vCPUs (Intel Xeon).", "r²SCAN relaxation, 2 runs (8 atoms): 5 s (864 k-points, 4 steps) and 29 s (392 k-points, spin-polarised, 7 steps) on 16 vCPUs.", "r²SCAN relaxation (8 atoms, 384 k-points, 5 steps): 9 s on 4 vCPUs (AMD EPYC).", "r²SCAN single point, 32 runs (8 atoms): from 5 s (392 k-points, light settings) to 30 s (392 k-points, spin-polarised, light settings) on 4 vCPUs (AMD EPYC), summing to 7.8 min.", "r²SCAN single point, 4 runs (16 atoms, 200 k-points, spin-polarised, light settings): 10 to 39 s each on 16 vCPUs, summing to 1.7 min.", "r²SCAN relaxation, 2 runs (16 atoms, 192 k-points, spin-polarised): 2.9 min (9 steps) and 4.9 min (6 steps) on 16 vCPUs.", "r²SCAN single point with band energies (8 atoms, 810 k-points, bands at 207 k-points, spin-polarised): 14 s on 16 vCPUs (Intel Xeon).", "Together these used 8.8 vCPU-hours."]}}